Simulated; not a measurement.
{"formula": "V3Se4", "space_group": "P6_3/m", "property": "relaxed structure and formation energy", "method": {"name": "r²SCAN", "program": "dft", "known_error": "On magnetic metals in our tests, it missed measured formation enthalpies by 0.08 eV per atom and volumes by 2% on average. Its competing phases and elements may have used any of our builds. Put on one zero, their energies agreed within 0.13 meV per atom in nine of ten, but about one magnetic run in fifty ended in another state."}, "notes": ["The hull is built from a list of measured and predicted phases of these elements, in the same method. Most of those were relaxed by a learned potential and then loosely by DFT, which in a few left the potential's cell as it was.", "In our tests the cohesive energies of 22 transition metals missed by 0.4 eV per atom on average, and a compound carries its elements' errors in proportion.", "A label such as Se1 counts that element's sites, in the structure's order.", "The formation energy is relative to bcc V and trigonal Se.", "Without a U, r²SCAN can turn an insulating sulfide or selenide with moments into a metal, as r²SCAN did GaV₄S₈ in our tests, though most such metals had no gap in HSE06 either.", "r²SCAN can give a metal moments that are too large, or that the real one lacks, and can choose the wrong order.", "r²SCAN's large moments on V made several metals' volumes over 5% too large in our tests."], "caution": "Some of these results are doubtful; see the notes after them.", "values": {"formation_energy_eV_per_atom": -0.996, "energy_above_hull_meV_per_atom": 51, "cohesive_energy_eV_per_atom": 4.44, "band_gap_eV": 0.0, "states_at_fermi_level_per_eV_per_atom": 0.23, "unenhanced_sommerfeld_coefficient_mJ_per_K2_per_mol_of_atoms": 0.54, "density_g_per_cm3": 5.19, "volume_Å3_per_atom": 21.43, "magnetic_order": "antiferromagnetic", "kind_of_order_is_decided_in_this_method": true, "net_moment_μB_per_formula_unit": 0.0, "dimensions_of_bonding": 3, "is_polar": false, "nearest_neighbours_Å": {"V–Se": 2.52}, "neighbours": {"V": "6 Se at 2.52 to 2.65 Å and 4 V (2 at 3.21 and 2 at 3.26 Å) [VSe₆ octahedron, angles 82 to 101°]", "Se1": "6 V at 2.62 Å", "Se2": "4 V (2 at 2.52, 1 at 2.53 and 1 at 2.65 Å)"}, "lowest_mixture_of_other_formulas": [{"formula": "V2Se3", "space_group": "P-1", "share_of_atoms": 0.714, "formation_energy_eV_per_atom": -0.999, "structure_is_by_analogy": true}, {"formula": "VSe", "space_group": "P6_3/mmc", "share_of_atoms": 0.286, "formation_energy_eV_per_atom": -1.059, "structure_is_from": "the Materials Project"}], "energy_above_that_mixture_meV_per_atom": 20}, "measured": ["Measured on V3Se4 (C2/m): volume 18.24 Å³/atom (diffraction)."], "structure": {"cell": {"a": 9.745, "c": 3.648}, "sites": [["V", "6h", 0.4878, 0.1289, 0.25], ["Se", "2c", "1/3", "2/3", 0.25], ["Se", "6h", 0.3501, 0.3049, 0.25]], "relaxed_in": "r²SCAN", "before_relaxation": {"source": "a guess, made by putting other elements into another crystal's structure, and relaxing or resizing it with learned potentials", "space_group": "P6_3/m", "cell": {"a": 9.869, "c": 3.637}, "sites": [["V", "6h", 0.4786, 0.1227, 0.25], ["Se", "2c", "1/3", "2/3", 0.25], ["Se", "6h", 0.3589, 0.3054, 0.25]]}}, "notes_on_the_results": {"notes": ["DFT reaches this structure both by itself and after a learned potential has taken the relaxation's first steps. No distortion of lower symmetry was looked for, except any that an order of spins or orbitals brings, so the crystal may be unstable against one.", "The states at the Fermi level are averaged over about 0.1 eV. Its bands overlap so little that this average may be what gives it most of them, so they and the Sommerfeld coefficient are only rough.", "Through its 6 Se, V shares faces with 2 V, edges with 4 V, and corners with 8 V (V–Se–V 127 to 138°).", "The crystal lies 51 meV per atom above another structure of this formula, a measured one (COD 1538612) in space group C2/m. That structure has a formation energy of −1.047 eV per atom and 19.4 Å³ per atom, and is listed with 7 atoms in its primitive cell. On its own mesh of k-points, that structure's gap is zero in r²SCAN (a full calculation may find another magnetic order, and a gap that differs by about 1 eV).", "The relaxed crystal is itself among the listed phases, one built by analogy with a form of Nb₃Se₄.", "A non-collinear magnetic order, of which none was calculated, is likely to be lower.", "In its magnetic order, a distortion strains the crystal by up to 1.0% and shifts atoms by up to 0.05 Å, which is averaged out in the structure that is given. Before that averaging, 1/3 of V has 6 Se at 2.49 to 2.64 Å, 1/3 has 6 Se at 2.49 to 2.67 Å and 1/3 has 6 Se at 2.49 to 2.66 Å.", "Any gap is under 0.05 eV, as the valence and conduction bands touch or nearly do. They are at most 0.02 eV apart."]}, "run_times": {"relaxation_and_ground_state": ["The learned potential PET-OMat, first guess at the structure, which DFT may not use (14 atoms): 12 s on 4 vCPUs (AMD EPYC).", "r²SCAN single point, 4 runs (14 atoms): from 12 s (176 k-points, light settings) to 15 s (160 k-points, light settings) on 4 vCPUs (AMD EPYC), summing to 57 s.", "r²SCAN single point, 45 runs (spin-polarised): from 9 s (14 atoms, 176 k-points, light settings) to 3.5 min (28 atoms, 324 k-points) on 16 vCPUs (AMD EPYC), summing to 27 min.", "r²SCAN relaxation, 18 runs (spin-polarised): from 15 s (14 atoms, 72 k-points, 5 steps) to 3.0 min (28 atoms, 80 k-points, 11 steps) on 16 vCPUs (AMD EPYC), summing to 22 min.", "r²SCAN relaxation, 2 runs (14 atoms, 176 k-points, spin-polarised): 24 min (11 steps) and 59 min (13 steps) on 16 vCPUs (AMD EPYC).", "r²SCAN relaxation, with its SCF unconverged (14 atoms, 176 k-points, spin-polarised, 2 steps): 10 min on 16 vCPUs (AMD EPYC).", "r²SCAN single point with band energies, 3 runs (28 atoms, 324 k-points, spin-polarised): from 2.4 min (bands at 30 k-points) to 4.1 min (bands at 246 k-points) on 16 vCPUs (AMD EPYC), summing to 9.1 min.", "Together these used 40 vCPU-hours."]}}